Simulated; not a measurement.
{"formula": "Sr3Ca5", "space_group": "R-3m", "property": "magnetic ground state among collinear orders", "method": {"name": "r²SCAN", "program": "dft", "known_error": "On metals with no moment on V to Ni or in an f shell in our tests, it told rightly whether a magnet has a net moment or is an antiferromagnet in 4 of 7, gave moments to 7 of 18 that have no magnetic order, and made weak magnets' moments several times too large. Its competing phases and elements may have used any of our builds. Put on one zero, their energies agreed within 0.13 meV per atom in nine of ten, but about one magnetic run in fifty ended in another state."}, "notes": ["The moments are spins alone, and a site's is that within a sphere whose radius is about 0.4 of its atom's shortest bond.", "A label such as Sr1 counts that element's sites, in the structure's order."], "caution": "Some of these results are doubtful; see the notes after them.", "structure": {"cell": {"a": 4.083, "c": 79.903}, "sites": [["Sr", "3a", 0, 0, 0], ["Sr", "6c", 0, 0, 0.3784], ["Ca", "3b", 0, 0, 0.5], ["Ca", "6c", 0, 0, 0.1272], ["Ca", "6c", 0, 0, 0.2458]], "relaxed_in": "r²SCAN", "starting_structure": "a calculated one from the Alexandria database"}, "values": {"magnetic_order": "ferromagnetic", "kind_of_order_is_decided_in_this_method": false, "net_moment_μB_per_formula_unit": 0.83, "magnetisation_T": 0.025, "site_moments_μB": {"Sr1": 0.13, "Ca1": 0.04, "Ca2": 0.04}, "spin_polarisation_at_fermi_level_percent": -15, "list_of_orders": [{"order": "parallel spins", "energy_meV_per_magnetic_atom": 0}, {"order": "no moments", "energy_meV_per_magnetic_atom": 93}]}, "ground_state": {"method": "r²SCAN", "program": "dft", "energy_above_hull_meV_per_atom": 20}, "notes_on_the_results": {"notes": ["By their coarse meshes of k-points, the list's energies can be several meV off.", "The polarisation is averaged over about 0.1 eV, and is negative since it favours the minority spin.", "The magnetic order is undecided, since no order with opposed spins was tried. The values are for parallel spins. DFT often gives a metal weak moments that the real one lacks, so this one's may not be real.", "This is the lowest state found from two collinear starts. The list's distances and energies, per magnetic atom, are from rougher runs with fewer k-points, on the structure relaxed from parallel spins. With the two compared states relaxed and with the full k-points, the best other state lies 94 meV per magnetic atom higher. Most of the moment lies outside the spheres of the atoms that count as magnetic, so these energies aren't couplings between those atoms' spins. The atoms that count as magnetic here are 1/3 of the Sr."]}}